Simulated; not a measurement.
{"formula": "VFeSb", "space_group": "P-3m1", "property": "plasma frequency and Fermi velocity", "method": {"name": "r²SCAN", "program": "The DFT code and BoltzTraP2 26.3.1", "known_error": "In our tests on 28 metals, its plasma frequencies missed the measured ones by 13% in the median and were mostly too high, most of all in the magnets Fe and FeSn, at 1.7 and 2.6 times the measured."}, "notes": ["BoltzTraP2 interpolated the bands from 260 irreducible k-points. The sums over the Fermi surface are at 300 K, without spin–orbit coupling. The plasma frequency is Drude's, unscreened. All electrons are taken to have one mean free path λ, which isn't calculated. Correlations that make electrons heavier are left out.", "These are the figures of the magnetic order that is given, and can change much with that order.", "The remaining notes are on the crystal's structure and ground state.", "r²SCAN puts the magnetic metals Cr, Fe and Co too low in energy beside many of their compounds, so one that has been made can seem unstable, most of all where that element is among its competing phases.", "r²SCAN can give a metal moments that are too large, or that the real one lacks, and can choose the wrong order.", "r²SCAN's large moments on V made several metals' volumes over 5% too large in our tests."], "caution": "The crystal's structure or ground state is in some doubt; see the notes after the results.", "values": {"plasma_frequency_eV": 2.06, "rms_fermi_velocity_1e5_m_per_s": 3.08, "resistivity_times_mean_free_path_1e-16_ohm_m2": 36.5, "lowest_plasma_frequency_eV": 2.02, "highest_plasma_frequency_eV": 2.08, "resistivity_times_mean_free_path_along_best_axis_1e-16_ohm_m2": 35.7, "resistivity_times_mean_free_path_along_worst_axis_1e-16_ohm_m2": 38.1, "spin_polarisation_of_current_percent": -56}, "structure": {"cell": {"a": 4.242, "c": 6.221}, "sites": [["V", "1a", 0, 0, 0], ["V", "1b", 0, 0, 0.5], ["Fe", "2d", "1/3", "2/3", 0.1436], ["Sb", "2d", "1/3", "2/3", 0.7233]], "relaxed_in": "r²SCAN", "starting_structure": "a calculated one from the Open Quantum Materials Database"}, "ground_state": {"method": "r²SCAN", "program": "dft", "energy_above_hull_meV_per_atom": 242, "magnetic_order": "ferrimagnetic"}, "notes_on_the_results": {"notes": ["The plasma frequency is 2.08 eV in the ab plane and 2.02 along c, with a root mean square of 2.06.", "The resistivity times λ is 35.7 × 10⁻¹⁶ Ω m² in the ab plane and 38.1 along c, with a harmonic mean of 36.5.", "The mean plasma frequency is 0.97 eV for the majority spin and 1.82 eV for the minority spin, which add in squares. In these sums the two spins have 0.06 and 0.22 states per eV and atom, with root-mean-square velocities of 3.12 and 3.07 × 10⁵ m/s. With one relaxation time, the current's spin polarisation is 56%, in favour of the minority spin.", "The remaining notes are on the crystal's structure and ground state.", "The crystal's relaxation moved far from the starting structure.", "The crystal's relaxation began in space group P6_3/mmc with 6 atoms in the primitive cell, and didn't keep that symmetry.", "Another structure of this formula, one from the Materials Project in space group F-43m, lies 176 meV per atom below the crystal."]}, "run_times": {"this_property": ["r²SCAN single point with band energies, 3 runs (6 atoms, 1,125 k-points, spin-polarised): from 59 s (bands at 320 k-points) to 78 s (bands at 260 k-points) on 4 vCPUs (Intel Xeon), summing to 3.4 min.", "BoltzTraP2, band interpolation and Boltzmann transport, 2 runs (6 atoms, 11 bands): 7 s (101 irreducible k-points) and 9 s (260 irreducible k-points) on 4 vCPUs (AMD EPYC).", "Together these used 15 vCPU-minutes."]}}